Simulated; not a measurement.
{"formula": "Al2O3", "space_group": "R-3c", "property": "point defect", "of": {"defect": "In on Al's site"}, "method": {"name": "r²SCAN supercell at one k-point, searched from several starting structures in PBEsol, corrected for its size, and set against HSE06's band edges, with the energies of the states that are stable or nearly so from a larger supercell of 190 atoms", "program": "VASP 6.6.1, with our DFT code for the band edges and the permittivity, and pydefect 0.10.1 for the correction", "known_error": "This sort of defect wasn't checked systematically, but donors' levels deeper than 0.1 eV were 0.4 eV from measured ones on average, and anion vacancies' 0.6 eV; formation energies were 0.5 eV off for Schottky and Frenkel pairs, nearly all in halides, and a like calculation of neutral oxygen vacancies was 0.8 eV off; those tests had no larger supercell."}, "notes": ["Charges from +2 to −2 were calculated, in a supercell of 80 atoms whose images lie 9.5 Å apart. There, at one mean-value k-point, away from Γ, VASP relaxed 26 defect structures with PBEsol, and then, with r²SCAN, the best at each charge that the defect held. A relaxation stops, often at its first step in the second functional, once it is predicted to gain under 4 meV more in the first or 8 meV in the second, and that gain is counted. One that runs out of steps may have up to 50 meV left. The size correction (after Kumagai and Oba) uses a static permittivity of 9.3 to 11.3 by axis.", "O₂ is taken as no richer than at 1000 K and 1 bar, and all else is at 0 K.", "The remaining notes are on the crystal's structure and ground state.", "The gap in r²SCAN is typically 20 to 30% too narrow, by our tests."], "caution": "Some of these results are doubtful; see the notes after them.", "values": {"host_band_gap_eV": 8.09, "stable_charges": [0, -1, -2], "transition_levels": [{"charges": "0/-1", "above_valence_band_eV": 7.53, "below_conduction_band_eV": 0.56}, {"charges": "-1/-2", "above_valence_band_eV": 7.53, "below_conduction_band_eV": 0.56}], "formation_energy_with_fermi_level_at_valence_band_top_eV": {"0": 1.56, "-1": 9.09, "-2": 16.63}, "formation_energy_with_fermi_level_in_mid_gap_eV": 1.56, "growth_for_these_energies": {"favours_the_defect": "most", "chemical_potentials_from_elements_at_0_K_eV": {"In": -2.98, "Al": -6.62}, "in_equilibrium_with": ["solid In₂O₃ from the Materials Project"]}, "unpaired_electrons": {"0": 0, "-1": 1, "-2": 0}}, "structure": {"cell": {"a": 4.759, "c": 12.995}, "sites": [["Al", "12c", 0, 0, 0.1481], ["O", "18e", 0.3064, 0, 0.25]], "relaxed_in": "r²SCAN", "starting_structure": "a measured one from the Crystallography Open Database"}, "ground_state": {"method": "r²SCAN", "program": "our DFT code", "energy_above_hull_meV_per_atom": 0, "magnetic_order": "none"}, "notes_on_the_results": {"notes": ["Aligned by the mean electrostatic potential, HSE06's valence-band top lies 0.89 eV below r²SCAN's, and its conduction-band bottom 0.05 eV above r²SCAN's, whose gap is 7.16 eV with the supercell's settings. Unless it is said below, a deep level stays put while those edges move, so its depth changes by that edge's shift.", "With r²SCAN, VASP also relaxed the states that are stable or nearly so in a larger supercell, of 190 atoms whose images lie 12.7 Å apart, and corrected them likewise. That changed their energies by −0.04 eV at +1 with the hole trapped, −0.05 eV at 0, −0.20 eV at −1 and −0.51 eV at −2. The results include those changes, while the structures, the relaxation that follows a capture and any other state's energy are the first cell's. Counting from the valence-band top, the first cell alone gave (+1/0) at 0.94 eV; (0/−1) at 7.68 eV; (−1/−2) at 7.84 eV. Not all of that is settled. A still larger cell might move (0/−1) and (−1/−2) by up to as much again, either way.", "At a charge of 0, it has 6 O at 2.01 to 2.19 Å, where Al had 6 O at 1.86 to 1.97 Å. At a charge of −1, with one unpaired electron and 45% of the atoms' spin on one In, it has 6 O at 2.08 to 2.34 Å, where Al had 6 O at 1.86 to 1.97 Å, and lies 0.4 Å off the site. At a charge of −2, it has 6 O at 2.16 to 2.52 Å, where Al had 6 O at 1.86 to 1.97 Å, and lies 0.6 Å off the site. At a charge of +1 the defect has the localised hole. 65% of its orbital is on one O, with 11% on another O nearby. The first O's 3 bonds to Al, of 1.83 to 1.97 Å, lengthen by between 0.05 and 0.12 Å, and its bond to In, of 2.18 Å, lengthens by 0.18 Å.", "The following capture's numbers are only for information, and aren't settled, since the energy of one of its two charges isn't. At a charge of +1 the defect can capture an electron from the conduction-band bottom, which frees 7.17 eV. The atoms then move, by 1.4 amu^½ Å in mass-weighted distance, and give 1.24 eV to phonons, so the emission peaks at 5.92 eV. Of that relaxation, 0.46 eV is the correction for the cell's size, mostly for the ions' polarisation beyond it. The motion and its forces are only those within the cell. By the forces that set off that motion, the phonons' mean energy is 75 meV, and so the Huang–Rhys factor is 16. That makes the band 0.72 eV wide at half its height in the cold, and 0.76 eV at 300 K. The two states' parabolas cross 7.1 eV up, which is the classical barrier to capture without light. Any error in HSE06's gap passes into these energies.", "A hole traps itself beside it by 0.93 eV, and in the perfect crystal by 0.81 eV, so the defect hardly binds it, and the energy and levels at a charge of +1 aren't counted.", "These numbers aren't settled, and are only for information. With the Fermi level at the valence-band top, the formation energy came out at 2.18 eV at a charge of +2 and 0.64 eV at +1. A localised carrier's energy is from an orbital of the distorted cell without it, and moves with its band edge from r²SCAN to HSE06. Counted from the valence-band top, the runs put the level (+1/0) at 0.93 eV.", "The charge −1 is stable by only 0.01 eV, which is within this method's error, so it may not be stable at all. An electron that might trap itself beside it wasn't sought. Only the nearest neighbours are listed, so longer bonds may be left out. HSE06 often makes so wide a gap too narrow, by a few tenths of an eV or, in the widest, by over 2 eV, so levels may lie further from one edge or both than is given, and one just inside the true gap may be missed. The edges' error also passes into the formation energies of charged states, and of those with a shallow or localised carrier.", "This defect has no settled list of stable charges in HSE06 or DD-RSH-CAM, so the functionals aren't compared on those, or on whether it has donor or acceptor levels. No level has a value in two of them. These results aren't independent: each hybrid starts from r²SCAN's structures and spins and tries no other charge, and r²SCAN takes HSE06's band edges.", "Across a series of dopants on Al's site in this crystal, r²SCAN, HSE06 and DD-RSH-CAM agree on the trend of the levels that all three give as values. Among 5 dopants, 13 pairs of those levels have the same charges and lie at least 5% of the gap apart in some functional, and all three put 13 of these pairs in the same order. That leaves out any level that one of them doesn't settle, on which they may agree less. On whether a dopant can turn positive, negative, both or neither anywhere in the gap, they agree for 6 of the 6 whose stable charges all three give."]}, "run_times": {"this_property": ["Our DFT code, r²SCAN single point (10 atoms, 100 k-points): 6 s on 4 vCPUs (Intel Xeon).", "Our DFT code, HSE06 single point with band energies (10 atoms, 4×4×4 k-mesh, bands at 1 k-point): 9 s on 16 vCPUs (AMD EPYC).", "Our DFT code, r²SCAN single point with band energies (10 atoms, 6×6×6 k-mesh, bands at 4 k-points): 5 s on 4 vCPUs (Intel Xeon).", "Our DFT code, r²SCAN DFPT Γ-point phonons, permittivity and Born charges with their ground state (10 atoms, 100 k-points, further k-points of its own for the field's response): 9 s on 16 vCPUs (AMD EPYC).", "pydefect, finite-size charge corrections, 33 runs: 2 to 4 s each on 4 vCPUs (Intel Xeon), summing to 68 s.", "Its runs, timed or not, include those on the perfect crystal, and any on an element, but not those behind its hull of competing phases."]}}